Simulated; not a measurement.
{"material": "amorphous SiO₂/largely crystalline HfO₂ with an oxide layer of 75% Ca and 25% In", "family": "dipole layers between amorphous silica and largely crystalline hafnia", "design": {"dopant": "In", "codopant": "Ca", "share": 75}, "added_cations_1e14_per_cm2": {"Ca": 5.44, "In": 1.81}, "method": "Learned potentials made this structure. NEP89 quenched the two films, and PET-MAD relaxed them, and then, with every mass set to 25 u, melted the middle of the stack at 5000 K, held it at 3200 K for 4.5 ps, cooled it to 1400 K in 9 ps and then to 100 K, and relaxed it. r²SCAN at 500 eV (PAW, Γ point, dipole correction) then relaxed it for up to 12 steps, towards 0.12 eV/Å. Atoms tagged 0 stayed where the potentials put them, and those tagged 2 moved as one body. The undoped stacks' and crystalline oxides' values were calculated beforehand in the DFT code, with the same PAW files. A threshold shift is the vacuum step of a blank, which is the same stack with a layer of HfO₂, less this stack's.", "check_against_measurements": "This method missed its check: for six elements, differences between mean shifts were 0.32 V off, where 0.25 was allowed and predicting no change gives 0.44. That supports a large change's direction, and not its size. The other quantities are unchecked. No measured shift was compared for Ca. No measured shift was compared for In.", "limits": "There is no silicon channel, gate metal or fixed charge, and the layer was put at the interface by hand. The potentials have no explicit long-range electrostatics. PET-MAD's energies favour large dipoles more than r²SCAN's do, so it probably exaggerates differences between layers. The slab's free faces can set its gap. The melt's height is fixed by an assumed volume for each oxide, which the added thickness mostly repeats.", "note": "This is one small glass. Its step scatters from glass to glass by 0.6 to 1.2 V, depending on the layer, so only the mean of many is a prediction. A state's shares are as the DFT code divides it among the atoms, and another division would give other shares.", "zero_of_the_shifts": "The blank only adds HfO₂ to HfO₂, which should shift nothing, yet its vacuum step lies 0.26 ± 0.05 V from that of the stack with no layer, for an unknown cause. So the zero of these shifts is unsure by about that much, and those from the blank were mostly more negative than the measured ones.", "threshold_shift_of_all_cells_V": {"mean": -0.703, "standard_error": 0.071, "cells": 127, "mean_from_the_stack_with_no_layer": -0.442}, "r2SCAN": {"vacuum_step_hafnia_less_silica_eV": -0.946, "slab_gap_eV": 3.235, "highest_filled_state_shares": {"O": 0.94, "Si": 0.04, "Hf": 0.0, "In": 0.0, "Ca": 0.01}, "lowest_empty_state_shares": {"O": 0.51, "Si": 0.08, "Hf": 0.07, "In": 0.3, "Ca": 0.04}, "threshold_shift_V": -0.019, "largest_force_left_eV_per_angstrom": 0.085, "dopants": {"Ca": {"effective_coordination_number": 4.99, "oxygen_bond_angstrom": 2.375, "share_of_its_oxygens_on_Si": 0.74, "share_of_its_oxygens_on_Hf": 0.39}, "In": {"effective_coordination_number": 5.32, "oxygen_bond_angstrom": 2.158, "share_of_its_oxygens_on_Si": 0.45, "share_of_its_oxygens_on_Hf": 0.73}}, "Si_O_Si_bridges": 40, "oxygens_on_one_Si": 16, "O_O_bonds": 0}, "HSE06_on_that_structure": {"vacuum_step_hafnia_less_silica_eV": -1.077, "slab_gap_eV": 4.341}, "structure_from_the_learned_potentials": {"cell_angstrom": [10.5, 10.5, 29.0], "elements": "O Si Si Si O O O Si O O O O O O O Si O O Si Si O O Si O O Si O O Si O Si O Si O Si O O O Si O O O O O Si Si O O O Si O O O O Si O O Si O O O O O Si O Si O Si Si Si O O O O Hf O O O Hf Hf O Hf O Hf Hf O O Hf O O O O Hf O O O O Hf Hf O O O Hf O O Hf O O O O Hf O Hf Hf O O Hf Hf Hf O O O O O O O O O Hf O O Hf Hf Hf Hf O O O O Hf O O O O O O In Ca Ca Ca O Ca O O O In O Ca O O Ca", "tags": "00010101100101010011101101110001011110000001000010010101011110101100010112121211111222221212111212222222112122211212121121221211112122121122211111111111111111111", "positions_angstrom": [[7.743, 0.365, 5.722], [9.655, 6.299, 8.341], [7.18, 1.645, 6.597], [9.059, 5.294, 11.193], [1.966, 5.513, 5.924], [2.414, 3.352, 9.83], [10.245, 7.582, 7.556], [2.661, 9.658, 10.454], [4.088, 9.183, 11.06], [6.762, 8.245, 5.528], [7.498, 1.3, 8.175], [0.403, 2.188, 11.088], [8.402, 5.485, 7.69], [3.442, 0.883, 13.963], [0.429, 5.288, 8.262], [0.517, 3.261, 12.346], [3.124, 0.401, 6.949], [3.268, 7.054, 7.686], [1.319, 8.159, 12.724], [6.559, 0.629, 13.589], [6.301, 0.669, 15.226], [9.973, 4.476, 5.971], [5.3, 8.623, 11.992], [6.513, 7.963, 11.245], [5.882, 6.712, 7.515], [3.583, 6.178, 12.995], [8.034, 4.162, 10.673], [7.495, 10.334, 10.233], [1.796, 0.036, 7.818], [5.55, 1.588, 6.398], [4.544, 6.226, 8.273], [2.646, 0.79, 10.705], [3.195, 3.532, 8.365], [9.336, 6.476, 9.951], [2.052, 5.901, 15.577], [9.872, 2.672, 13.436], [3.395, 5.898, 14.589], [1.057, 1.199, 8.713], [6.973, 10.341, 8.724], [4.412, 6.795, 5.388], [4.245, 4.676, 7.891], [9.366, 8.758, 5.536], [4.045, 2.17, 8.474], [6.006, 1.922, 12.766], [7.913, 9.271, 6.117], [8.308, 4.665, 6.293], [7.144, 5.593, 5.489], [2.264, 9.379, 8.864], [4.694, 7.423, 13.011], [2.872, 6.86, 6.109], [5.365, 10.351, 8.366], [4.677, 6.308, 9.833], [7.734, 9.245, 7.765], [1.452, 9.0, 11.311], [6.051, 6.814, 5.903], [10.453, 4.666, 11.769], [7.751, 3.126, 6.267], [9.611, 1.148, 14.044], [0.613, 0.497, 13.96], [10.27, 8.04, 13.037], [8.316, 6.178, 12.309], [1.903, 3.441, 7.353], [8.258, 0.579, 13.223], [0.908, 4.65, 6.83], [2.185, 6.775, 12.452], [2.12, 0.022, 14.434], [0.64, 10.018, 6.847], [0.274, 8.526, 6.356], [4.538, 0.976, 7.516], [1.651, 1.914, 10.061], [1.712, 7.989, 5.718], [9.22, 1.178, 15.581], [0.591, 5.774, 14.957], [2.147, 5.851, 21.79], [7.752, 4.378, 17.531], [10.12, 2.355, 21.584], [6.514, 2.35, 17.67], [2.148, 9.351, 21.793], [5.27, 2.355, 19.316], [5.032, 5.676, 19.445], [5.877, 9.742, 13.068], [9.765, 6.089, 19.479], [7.177, 7.513, 15.686], [3.614, 9.35, 23.191], [6.278, 0.607, 22.089], [7.393, 2.358, 21.791], [4.865, 5.856, 21.607], [6.278, 7.605, 22.089], [1.21, 2.532, 18.027], [4.908, 0.604, 23.563], [2.228, 4.512, 16.427], [7.724, 4.107, 23.608], [7.347, 7.731, 17.602], [6.222, 4.056, 19.965], [9.146, 2.725, 17.544], [7.39, 9.356, 21.794], [2.49, 0.198, 16.044], [3.613, 2.349, 23.191], [8.87, 2.355, 23.172], [10.162, 7.605, 23.538], [7.722, 0.608, 23.606], [10.119, 5.854, 21.584], [3.612, 5.85, 23.189], [4.865, 9.355, 21.608], [0.718, 7.677, 19.985], [1.858, 7.733, 18.265], [2.465, 7.599, 23.607], [8.292, 9.548, 17.625], [2.466, 4.1, 23.607], [4.909, 7.601, 23.564], [1.034, 0.6, 22.072], [3.225, 6.288, 18.892], [2.114, 4.404, 18.415], [1.033, 4.1, 22.069], [3.068, 9.264, 18.96], [2.465, 0.6, 23.612], [4.438, 1.264, 15.953], [8.87, 5.854, 23.171], [10.091, 2.53, 19.4], [3.883, 3.821, 19.119], [10.164, 4.102, 23.54], [8.816, 0.876, 19.203], [10.161, 0.605, 23.539], [4.909, 4.104, 23.565], [5.856, 7.57, 19.903], [4.866, 2.357, 21.608], [5.932, 0.521, 19.919], [5.512, 8.797, 17.526], [9.74, 9.516, 19.407], [0.876, 4.14, 20.007], [2.148, 2.349, 21.793], [4.976, 9.318, 19.371], [1.033, 7.601, 22.069], [8.869, 9.354, 23.171], [8.063, 1.028, 17.241], [7.392, 5.855, 21.792], [8.865, 4.257, 19.423], [8.683, 6.17, 17.7], [7.723, 7.605, 23.606], [6.278, 4.106, 22.09], [10.118, 9.355, 21.584], [4.427, 3.002, 15.308], [4.044, 1.248, 17.988], [0.772, 0.655, 19.938], [4.335, 4.856, 12.42], [0.744, 5.955, 18.1], [1.987, 0.522, 18.175], [7.812, 1.967, 10.991], [6.18, 5.705, 11.206], [8.965, 6.479, 14.533], [2.443, 7.286, 16.378], [10.469, 3.624, 15.773], [8.649, 7.819, 19.55], [6.113, 5.768, 17.772], [1.928, 3.289, 13.061], [3.985, 2.944, 13.278], [2.206, 8.994, 13.878], [8.652, 8.411, 11.384], [0.582, 9.354, 17.913], [8.368, 4.465, 15.721], [4.914, 7.622, 15.529]]}, "structure_after_r2SCAN": {"cell_angstrom": [10.5, 10.5, 29.0], "elements": "O Si Si Si O O O Si O O O O O O O Si O O Si Si O O Si O O Si O O Si O Si O Si O Si O O O Si O O O O O Si Si O O O Si O O O O Si O O Si O O O O O Si O Si O Si Si Si O O O O Hf O O O Hf Hf O Hf O Hf Hf O O Hf O O O O Hf O O O O Hf Hf O O O Hf O O Hf O O O O Hf O Hf Hf O O Hf Hf Hf O O O O O O O O O Hf O O Hf Hf Hf Hf O O O O Hf O O O O O O In Ca Ca Ca O Ca O O O In O Ca O O Ca", "tags": "00010101100101010011101101110001011110000001000010010101011110101100010112121211111222221212111212222222112122211212121121221211112122121122211111111111111111111", "positions_angstrom": [[7.743, 0.365, 5.722], [9.655, 6.299, 8.341], [7.18, 1.645, 6.597], [8.863, 5.35, 11.121], [1.966, 5.513, 5.924], [2.407, 3.369, 9.826], [10.245, 7.582, 7.556], [2.504, 9.721, 10.454], [3.878, 9.163, 11.053], [6.762, 8.245, 5.528], [7.498, 1.3, 8.175], [0.272, 2.24, 10.954], [8.402, 5.485, 7.69], [3.166, 0.947, 13.836], [0.429, 5.288, 8.262], [0.258, 3.292, 12.22], [3.124, 0.401, 6.949], [3.268, 7.054, 7.686], [1.03, 8.288, 12.592], [6.246, 0.702, 13.487], [6.014, 0.88, 15.119], [9.973, 4.476, 5.971], [5.064, 8.642, 12.015], [6.326, 8.015, 11.333], [5.882, 6.712, 7.515], [3.214, 6.225, 12.821], [7.805, 4.237, 10.626], [7.442, 10.352, 10.24], [1.796, 0.036, 7.818], [5.55, 1.588, 6.398], [4.544, 6.226, 8.273], [2.565, 0.85, 10.734], [3.195, 3.532, 8.365], [9.251, 6.513, 9.912], [1.493, 5.984, 15.288], [9.506, 2.69, 13.179], [2.891, 5.947, 14.388], [1.057, 1.199, 8.713], [6.973, 10.341, 8.724], [4.412, 6.795, 5.388], [4.245, 4.676, 7.891], [9.366, 8.758, 5.536], [4.045, 2.17, 8.474], [5.722, 1.979, 12.625], [7.913, 9.271, 6.117], [8.308, 4.665, 6.293], [7.144, 5.593, 5.489], [2.264, 9.379, 8.864], [4.39, 7.409, 12.946], [2.872, 6.86, 6.109], [5.365, 10.351, 8.366], [4.649, 6.328, 9.828], [7.734, 9.245, 7.765], [1.184, 9.167, 11.212], [6.051, 6.814, 5.903], [10.258, 4.703, 11.635], [7.751, 3.126, 6.267], [9.298, 1.193, 13.878], [0.293, 0.556, 13.762], [9.989, 8.211, 12.937], [8.133, 6.248, 12.224], [1.903, 3.441, 7.353], [7.93, 0.596, 13.119], [0.908, 4.65, 6.83], [1.872, 6.906, 12.234], [1.808, 0.127, 14.264], [0.64, 10.018, 6.847], [0.274, 8.526, 6.356], [4.538, 0.976, 7.516], [1.591, 1.96, 10.043], [1.712, 7.989, 5.718], [8.909, 1.348, 15.409], [0.052, 5.833, 14.635], [1.429, 6.129, 21.445], [7.029, 4.65, 17.162], [9.402, 2.634, 21.238], [5.751, 2.454, 17.31], [1.43, 9.63, 21.448], [4.597, 2.617, 19.041], [4.322, 5.952, 19.098], [5.524, 9.812, 13.077], [9.076, 6.317, 19.134], [6.584, 7.776, 15.443], [2.896, 9.628, 22.845], [5.56, 0.886, 21.743], [6.675, 2.637, 21.446], [4.148, 6.135, 21.261], [5.56, 7.883, 21.743], [0.465, 2.776, 17.709], [4.191, 0.882, 23.218], [1.643, 4.632, 16.18], [7.006, 4.386, 23.262], [6.678, 8.033, 17.351], [5.543, 4.354, 19.594], [8.376, 2.996, 17.209], [6.673, 9.635, 21.448], [2.065, 0.365, 15.87], [2.896, 2.628, 22.845], [8.152, 2.634, 22.826], [9.445, 7.884, 23.192], [7.004, 0.886, 23.261], [9.401, 6.133, 21.238], [2.895, 6.129, 22.843], [4.147, 9.634, 21.262], [0.018, 7.928, 19.624], [1.163, 7.959, 17.907], [1.748, 7.878, 23.261], [7.7, 9.786, 17.292], [1.748, 4.379, 23.261], [4.191, 7.88, 23.218], [0.316, 0.879, 21.726], [2.491, 6.512, 18.609], [1.43, 4.646, 18.14], [0.316, 4.379, 21.723], [2.367, 9.457, 18.643], [1.747, 0.878, 23.266], [4.056, 1.411, 15.881], [8.152, 6.133, 22.825], [9.35, 2.786, 19.059], [3.198, 4.072, 18.83], [9.446, 4.38, 23.194], [8.139, 1.117, 18.857], [9.443, 0.883, 23.194], [4.191, 4.382, 23.219], [5.147, 7.861, 19.515], [4.148, 2.636, 21.262], [5.284, 0.793, 19.628], [4.873, 9.196, 17.189], [9.078, 9.757, 19.054], [0.131, 4.42, 19.672], [1.43, 2.627, 21.447], [4.26, 9.642, 19.036], [0.315, 7.88, 21.723], [8.152, 9.633, 22.826], [7.433, 1.241, 16.852], [6.675, 6.134, 21.446], [8.14, 4.509, 19.072], [7.962, 6.408, 17.371], [7.006, 7.883, 23.26], [5.56, 4.384, 21.744], [9.401, 9.633, 21.238], [3.997, 3.118, 15.168], [3.364, 1.418, 17.858], [0.082, 0.896, 19.599], [3.964, 4.895, 12.28], [0.034, 6.177, 17.728], [1.296, 0.765, 17.854], [7.593, 2.05, 10.974], [5.983, 5.736, 11.362], [8.472, 6.733, 14.44], [1.829, 7.393, 16.074], [9.841, 3.768, 15.539], [7.962, 8.065, 19.213], [5.337, 6.075, 17.367], [1.609, 3.312, 13.034], [3.67, 2.976, 13.123], [1.945, 9.087, 13.745], [8.466, 8.467, 11.263], [-0.082, 9.582, 17.544], [7.7, 4.7, 15.378], [4.313, 7.646, 15.393]]}, "run_times": ["melt and quench of 2 cells with the learned potential PET-MAD, 64 runs (161 atoms): 2,178 to 7,550 s each on 4 vCPUs (AMD EPYC, Intel Xeon).", "r²SCAN relaxation, 127 runs (161 atoms): 115 to 838 s each on 16 vCPUs (AMD EPYC, Intel Xeon).", "HSE06 single point, 4 runs (161 atoms): 594 to 730 s each on 16 vCPUs (AMD EPYC)."]}